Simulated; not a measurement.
{"property": "capture of carriers at a defect's level", "host": "wurtzite GaN", "formula": "GaN", "space_group": "P6_3mc", "defect": "B on a site of Ga", "symbol": "B_Ga", "level": "(+1/0)", "series": ["Capture at the levels of B_Ga in wurtzite GaN", "Capture at the (+1/0) level of B_Ga in wurtzite GaN, alone and with a neighbouring defect", "Capture at the (+1/0) level of defects on a site of Ga in wurtzite GaN", "Capture at the (+1/0) level of B on a cation's site, in several hosts"], "method": "Every value is calculated by DFT, and not measured, in our plane-wave PAW DFT code. Each is under its method's name: the screened hybrid HSE06; DD-r²SCAN, which is r²SCAN with a share of 1/ε∞ = 0.184 of unscreened exact exchange; the middle-range hybrid HISS; or plain r²SCAN, whose gap is too narrow. The cell has 156 sites, on r²SCAN's lattice, with one mean-value k-point and smooth cutoffs centred on 480 eV (HSE06 and HISS) and 510 eV (DD-r²SCAN and r²SCAN). Each charge's start came from a search of many sites, shapes and spins in r²SCAN and HSE06, on an earlier build. HSE06 relaxed those starts. To find two states that a downhill path joins, one charge's structure is then given the other charge and relaxed. Each method relaxed both states at those spins, and followed each along the line through the minima, with closed shells kept unpolarised. Lower electronic states were searched for at both minima's structures, and not at the other points. The points take a looser SCF tolerance than the default, which moved a test's energy by under 0.2 meV. Where the carrier leaves its orbital on the defect, the difference of the two curves is extended as a straight line. Levels have Kumagai and Oba's correction (Phys. Rev. B 89, 195205), and count from that method's own band edges. The ions beyond the cell are added, as a second vibration that a point charge displaces, to the relaxation energies, Huang–Rhys factors, light, barriers and cross-sections. Cross-sections follow Alkauskas, Yan and Van de Walle (Phys. Rev. B 90, 075202), on each method's anharmonic curves. All take HSE06's electron–phonon coupling with the bands within 26 meV of the edge, uncorrected for the cell's charge, and a point charge's Sommerfeld factor at HSE06's harmonic mean mass. That analysis is by our own code. There is no spin–orbit coupling, dispersion term, vibrational entropy or narrowing of the gap by vibrations.", "lab_check": {"result": "This kind missed most of the marks that were set before it was compared with measurements. Only its levels passed. The figures are HSE06's, mostly for Si, Ge and GaN, and no gate oxide or silicon nitride was checked.", "levels": "Passed in HSE06 and DD-r²SCAN, and missed in the other two. 55 of 57 were found, and missed by 0.13 eV on average (10% of the gap), and by up to 0.67. DD-r²SCAN's missed by 0.13, HISS's by 0.18 and r²SCAN's by 0.28. Differences within a host missed by 0.14 eV, which is 90% of their mean size, though those over 0.2 eV had the right sign in 93% of pairs. The only three in oxides (Ga₂O₃ and ZnO) were all about 0.4 eV too shallow (34 to 71% of their depth). HSE06's gaps of GaN and AlN are 8% too narrow, and the other hybrids' 5 to 16% too wide. Oxides' gaps may be further off.", "relaxation_energies": "Missed. 20 were too large by 0.17 eV on average (53% of the measured mean), as an offset and not a factor, and the other hybrids' were larger still. In GaN about 0.07 eV of that comes from how the measured ones are defined. Changes within a host were good to 28%, and those over 0.1 eV had the right sign in 96% of pairs. Ten phonon energies were 37% too low, largely as they leave out the ions beyond the cell.", "light": "Missed. All 16 energies were too low, by 0.45 eV on average (17%; DD-r²SCAN's missed by 12% and HISS's by 11%) and by up to 1.3 in ZnO, though changes over 0.2 eV within a host all had the right sign. Ten widths in GaN were within 11% on average, but their order was unreliable.", "cross_sections": "Missed badly. 30 of 44 got a value. The 16 that release under three times their relaxation energy were off by a median factor of 10, and by up to 10⁵. The other 14 were off by a median factor of about 6,000, and by up to 10¹⁰ or more, nearly all too low, as were all 7 at attractive centres.", "barriers": "Missed. The cross-sections' own had a value for only 11, which missed by 0.02 eV on average, or as much as their size. Of the 16 classical barriers on the curves, 8 were under 0.1 eV, and the rest were 0.12 to 2.3 eV. So a high barrier or a small cross-section here doesn't show that the real capture is slow."}, "known_error": "A random sample, of 69 levels of 25 defects, was repeated in HSE06 in a cell about twice as large, at one k-point. In gaps over 2 eV the levels moved by 0.3% of the gap on average, the relaxation energies by 1.5% of their mean and the barriers by 5% of theirs. In narrower gaps those were 1.3%, 7% and 27%, the last mostly in a few cases. Cross-sections typically moved under twofold, but at worst by over 10⁵ (in Ge). By the later, fuller set of those repeats, about one in nine distances between the minima, and one in seven Huang–Rhys factors, moved by 10% or more. Searching 26 crossings in all coordinates changed their barriers by about 20% of their mean, and lowered 5 by over 0.1 eV. In a small cell, VASP's HSE06 repeated 172 sums of the two relaxation energies to 0.3% of their mean in the wider gaps, and to 0.5% in the narrower. In one more it ended in another electronic state, and was 55% higher. A barrier that rests on an extended curve is rough. Searching 61 defects again, with three times the random moves, found a lower state at 7 of their 183 stable charges (4%).", "definitions": "Q is the mass-weighted distance along the straight line from the higher charge's minimum (x = 0) to the lower's (x = 1). A charge's relaxation energy is its energy at the other's structure above its own minimum. Its phonon energy is from the cell's curvature along Q about that minimum, and its Huang–Rhys factor counts the phonons in its relaxation. A barrier on the curves is the least classical energy at which the two states meet, with the carrier at its band's edge. Tunnelling or a crossing off the line can make a real activation energy far lower, and a repulsive centre's field adds to it. Marcus's is (released − λ)²/4λ, for the mean relaxation energy λ, where the two are within twofold. A capture is inverted if it releases more than the final charge's relaxation energy. Light's energies are vertical ones, between the level and that band's edge. They're given where they lie in the gap and both charges keep the carrier on the defect, and don't show that it glows. A width is at half height, for a Gaussian. It takes one vibration along the line for all those in the cell, and so is narrower than they would give wherever soft and stiff ones both take part. A cross-section is for direct capture by many phonons alone, into one final structure, and is the coefficient over √(3kT/m), with the density-of-states mass. It leaves out capture through excited or hydrogen-like states, other vibrations, Auger capture and light, so a real one can be far larger. The carrier is taken to be in its band, though many oxides trap holes by themselves. A host's atom between the sites, with an empty site beside it, has sometimes just swung aside by about 1 Å, with its bonds whole. A small v is a vacancy.", "notes_with_values_in_HSE06_unless_they_name_another_method": ["Some of these results are doubtful; see the notes after them."], "band_gap_eV": {"HSE06": 3.21, "DD-r²SCAN": 3.69, "HISS": 4.06, "r²SCAN": 2.36}, "level_above_valence_band_eV": {"HSE06": 0.06, "DD-r²SCAN": 0.44, "HISS": 0.63, "r²SCAN": -0.4}, "distance_between_the_minima_u½Å": {"HSE06": 3.96, "DD-r²SCAN": 3.99, "HISS": 4.1, "r²SCAN": 3.72}, "longest_move_of_an_atom_Å": {"HSE06": 0.56, "DD-r²SCAN": 0.56, "HISS": 0.58, "r²SCAN": 0.53}, "part_of_each_relaxation_energy_from_ions_beyond_the_cell_eV": 0.14, "states": [{"charge": 1, "net_spin_μB": 1, "structure_in_HSE06": "One B lies 0.51 Å from a 4-fold site of Ga, with 3 N at 1.53 Å.", "relaxation_is_a_rough_one_from_an_extended_curve_in": "HSE06, DD-r²SCAN, HISS and r²SCAN", "relaxation_energy_eV": {"HSE06": 1.35, "DD-r²SCAN": 1.61, "HISS": 1.9, "r²SCAN": 0.91}, "phonon_energy_meV": {"HSE06": 36, "DD-r²SCAN": 38, "HISS": 39, "r²SCAN": 33}, "Huang_Rhys_factor": {"HSE06": 35.0, "DD-r²SCAN": 40.0, "HISS": 46.0, "r²SCAN": 25.0}}, {"charge": 0, "net_spin_μB": 0, "structure_in_HSE06": "One B lies on a 4-fold site of Ga, with 4 N at 1.66 to 1.68 Å.", "relaxation_energy_eV": {"HSE06": 1.37, "DD-r²SCAN": 1.32, "HISS": 1.35, "r²SCAN": 1.23}, "phonon_energy_meV": {"HSE06": 56, "DD-r²SCAN": 54, "HISS": 55, "r²SCAN": 55}, "Huang_Rhys_factor": {"HSE06": 23.0, "DD-r²SCAN": 23.0, "HISS": 24.0, "r²SCAN": 21.0}}], "electron_capture": {"reaction": "B_Ga(+1) + e⁻ → B_Ga(0)", "centre": "attractive", "energy_released_eV": {"HSE06": 3.15, "DD-r²SCAN": 3.25, "HISS": 3.43, "r²SCAN": 2.77}, "barrier_on_the_curves_eV": {"HSE06": "over 2.5", "DD-r²SCAN": "over 2.5", "HISS": "not found, as the level stops moving"}, "Marcus's_barrier_eV": {"HSE06": 0.59, "DD-r²SCAN": 0.54, "HISS": 0.5, "r²SCAN": 0.67}, "emitted_light_eV": {"HSE06": 1.78, "DD-r²SCAN": 1.92, "HISS": 2.09, "r²SCAN": 1.54}, "its_width_at_0_K_eV": {"HSE06": 0.38, "DD-r²SCAN": 0.37, "HISS": 0.37, "r²SCAN": 0.37}, "doubts_on_the_cross_section": "An attractive centre often captures much faster through its hydrogen-like states.", "direct_multiphonon_cross_section_at_300_K_cm²": {"HSE06": "under 1e-24", "DD-r²SCAN": "under 1e-24", "r²SCAN": "under 1e-24"}, "in_HSE06": {"coupling_eV_per_u½Å": 0.013, "coupling_taken_at": "B_Ga(+1)", "Sommerfeld_factor_at_300_K": 7.4}}, "hole_capture": {"reaction": "B_Ga(0) + h⁺ → B_Ga(+1)", "centre": "neutral", "energy_released_eV": {"HSE06": 0.06, "DD-r²SCAN": 0.44, "HISS": 0.63, "r²SCAN": -0.4}, "barrier_rests_on_an_extended_curve_in": "HSE06, DD-r²SCAN, HISS and r²SCAN", "Marcus's_barrier_eV": {"HSE06": 0.31, "DD-r²SCAN": 0.18, "HISS": 0.15, "r²SCAN": 0.51}, "absorbed_light_that_frees_the_carrier_eV": {"HSE06": 1.43, "DD-r²SCAN": 1.77, "HISS": 1.97, "r²SCAN": 0.83}, "doubts_on_the_cross_section": "The coupling along the line is very weak, as it is where symmetry forbids it, so other vibrations, or a band just past the edge, may carry the capture.", "direct_multiphonon_cross_section_at_300_K_cm²": {"HSE06": "under 1e-24", "DD-r²SCAN": 7.3e-23, "HISS": 5e-23, "r²SCAN": "under 1e-24"}, "in_HSE06": {"coupling_eV_per_u½Å": 0.0009, "coupling_taken_at": "B_Ga(+1)", "Sommerfeld_factor_at_300_K": 1.0}}, "agreement_between_methods": {"the_level_lies": {"in the gap's lower half": "HSE06, DD-r²SCAN and HISS", "outside the gap": "r²SCAN"}, "the_lower_barrier_on_the_curves_is": {"the hole's": "HSE06, DD-r²SCAN and r²SCAN"}, "the_electron's_capture_is": {"inverted": "HSE06, DD-r²SCAN, HISS and r²SCAN"}, "the_hole's_capture_is": {"not inverted": "HSE06, DD-r²SCAN, HISS and r²SCAN"}, "range_of_λ_among_the_hybrids_as_percent_of_its_mean": 18}, "atoms_in_HSE06": {"orbital_that_takes_the_carrier": "By Löwdin's projections at x = 0.4 and one k-point, which can make like atoms differ, it has 53% on N4 (mostly p), and 7% on the half of the atoms that is furthest from the defect.", "bonds_and_near_distances_that_change_most_Å_from_+1_to_0": ["N4–B1 2.750 → 1.677", "N3–B1 1.530 → 1.663", "B1–N2 1.529 → 1.660", "N1–B1 1.528 → 1.660", "N4–Ga2 1.932 → 1.988", "Ga1–N4 1.931 → 1.987"], "columns": "atom | place at x = 0, in Å from the defect's middle | move to x = 1, in Å | moments at x = 0 and 1, in μB | Bader charges likewise", "nearest_atoms": ["B1 | 0.00 0.00 0.00 | 0.00 0.00 0.51 | 0.01 0.00 | 2.23 2.17", "N1 | -1.32 -0.76 -0.10 | -0.04 -0.02 0.07 | 0.01 0.00 | -1.88 -1.78", "N2 | 1.32 -0.76 -0.10 | 0.04 -0.02 0.06 | 0.01 0.00 | -1.88 -1.78", "N3 | 0.00 1.53 -0.10 | 0.00 0.04 0.06 | 0.01 0.00 | -1.87 -1.78", "N4 | 0.00 0.00 2.75 | 0.00 0.00 -0.56 | 0.71 0.00 | -1.24 -1.77", "Ga1 | 1.64 -0.94 3.14 | -0.08 0.04 -0.11 | 0.02 0.00 | 1.70 1.68", "Ga2 | 0.00 1.90 3.14 | 0.00 -0.09 -0.11 | 0.02 0.00 | 1.70 1.68"]}, "curves_in_HSE06": {"columns": "x | Q in u½Å | the cell's energy in eV above its own minimum, of B_Ga(+1) | of B_Ga(0). Brackets mark a point that the curve leaves out, as one charge's electrons are changing their state there or before it, and a dash one that wasn't obtained.", "points": ["-0.98 | -3.88 | 2.594 | 4.664", "-0.72 | -2.85 | 1.398 | 3.399", "-0.47 | -1.88 | 0.605 | 2.451", "-0.25 | -1.00 | 0.167 | 1.782", "0.00 | 0.00 | 0.000 | 1.228", "0.20 | 0.79 | 0.093 | 0.902", "0.40 | 1.59 | 0.320 | 0.631", "0.60 | 2.38 | (0.490) | 0.376", "0.80 | 3.17 | (0.377) | 0.134", "1.00 | 3.96 | (0.245) | 0.000", "1.23 | 4.86 | (0.668) | 0.434", "1.26 | 4.99 | (0.842) | 0.610", "1.36 | 5.37 | (1.685) | 1.460", "1.44 | 5.69 | (2.911) | 2.694"]}, "host_crystal": {"primitive_cell_Å": ["3.1839 0.0000 0.0000", "-1.5920 2.7574 0.0000", "0.0000 0.0000 5.1846"], "supercell_matrix": [[3, -1, 1], [-2, -3, 2], [1, -2, -2]], "nearest_image_Å": 12.6, "means_over_directions_in_r²SCAN": {"optical_permittivity": 5.43, "static_permittivity": 9.95, "mean_longitudinal_optical_phonon_meV": 91}, "masses_of_one_band_and_valley_in_HSE06": {"electron": {"density_of_states": 0.2, "harmonic_mean": 0.2}, "hole": {"density_of_states": 1.4, "harmonic_mean": 0.51}}}, "notes_on_the_results": {"notes_with_values_in_HSE06_unless_they_name_another_method": ["In HSE06 and DD-r²SCAN the bound on the electron's barrier holds only on this straight line. Two parabolas with the mean relaxation energy would cross at under half that height, so a bent path may be far lower.", "In HISS the level stops moving along the line before it reaches the conduction band. An excited state, which an extended curve may follow, or other motions could still take it there, so this doesn't show that electrons are captured slowly.", "In r²SCAN the level lies outside the gap, so one of the two charges would give up its carrier to a band."]}, "run_times": ["HSE06 relaxation and search for lower electronic states in our DFT code, 3 runs (156 atoms): 19 to 22 s each on one H200.", "HSE06 in our DFT code: both charges' relaxations, the points of both curves, and the searches for lower electronic states (156 atoms): 177 s on one H200.", "HSE06 relaxation of the perfect supercell, and band edges in the primitive cell, in our DFT code (156 atoms): 19 s on one H200.", "HSE06 electron–phonon couplings with the band edges in our DFT code (156 atoms): 77 s on one H200.", "DD-r²SCAN in our DFT code: both charges' relaxations, the points of both curves, and the searches for lower electronic states (156 atoms): 239 s on one H200.", "DD-r²SCAN relaxation of the perfect supercell, and band edges in the primitive cell, in our DFT code (156 atoms): 17 s on one H200.", "HISS in our DFT code: both charges' relaxations, the points of both curves, and the searches for lower electronic states (156 atoms): 244 s on one H200.", "HISS relaxation of the perfect supercell, and band edges in the primitive cell, in our DFT code (156 atoms): 28 s on one H200.", "r²SCAN in our DFT code: both charges' relaxations, the points of both curves, and the searches for lower electronic states (156 atoms): 694 s on 32 vCPUs (AMD EPYC).", "r²SCAN relaxation of the perfect supercell, and band edges in the primitive cell, in our DFT code (156 atoms): 12 s on one H200."]}